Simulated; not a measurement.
{"formula": "ZrAgAuIn", "space_group": "F-43m", "property": "Bader charges", "method": {"name": "r²SCAN, with Bader's analysis of the density", "program": "our DFT code", "known_error": "In our tests on over 100 crystals, our DFT code's and VASP's mean charges of an element differed by 0.01 e in the median, and by about 0.3 e at most, in perchlorates, where our DFT code's match a calculation with all the electrons."}, "notes": ["A Bader charge is not an oxidation state: in a salt it's usually smaller, and in an alloy it also counts how the atoms share the space.", "Our own script averages the atoms' charges, and gives any maximum of the density on a bond between two like atoms of a non-metal or metalloid to those atoms.", "Electrons between the atoms, as in an electride, count as an atom's unless the density has a maximum there.", "The values leave out spin–orbit coupling."], "structure": {"cell": {"a": 6.76}, "sites": [["Zr", "4a", 0, 0, 0], ["Ag", "4c", 0.25, 0.25, 0.25], ["Au", "4d", 0.75, 0.75, 0.75], ["In", "4b", 0.5, 0.5, 0.5]], "relaxed_in": "r²SCAN", "starting_structure": "a calculated one from the Open Quantum Materials Database"}, "values": {"mean_charges_e": {"Zr": 1.63, "Ag": -0.65, "Au": -1.29, "In": 0.32}, "mean_basin_volumes_Å3": {"Zr": 14.7, "Ag": 20.1, "Au": 24.0, "In": 18.5}}, "ground_state": {"method": "r²SCAN", "program": "our DFT code", "energy_above_hull_meV_per_atom": 112, "magnetic_order": "none"}, "run_times": {"this_property": ["Our DFT code, r²SCAN single point with Bader charges (4 atoms, 14×14×14 k-mesh): 15 s on 4 vCPUs (AMD EPYC)."]}}